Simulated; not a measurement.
{"formula": "Fr2VOF4·H2O", "space_group": "C2/c", "property": "magnetic ordering temperature, exchange couplings and magnons", "method": {"name": "r²SCAN+U (U = 1 eV on V) fit to collinear orders' energies, with a classical Monte Carlo", "program": "The DFT code and UppASD 6.0.2", "known_error": "On oxides and fluorides with a U it was mostly too low, and came within a quarter of the measured ordering temperature for 7 of 9 in our first test but only 1 of 11 in a second, where it gave 0.1 to 2 times the measured one, and it was far too high for a ferromagnetic iodide."}, "notes": ["These values belong to the calculated collinear order, which may well not be the real one, and another order would have others.", "The couplings are from the energies of collinear orders, with the relaxed crystal held. 16 runs were made, in cells of up to 44 atoms. The k-meshes have 16 to 36 points.", "The model leaves out anisotropy, which can hold a collinear order against a small gain.", "The Curie–Weiss temperature is much rougher than an ordering temperature, and can have the wrong sign where couplings compete.", "A coupling's neighbours are the number of such pairs that an atom of its first site has, on average.", "With the same couplings, quantum spins S would have mean-field and Curie–Weiss temperatures (S + 1)/S times as large as these classical ones.", "With a U the couplings and magnons may still be too strong. Classical spins order too low, which can hide that in the temperature.", "The values leave out spin–orbit coupling.", "The remaining notes are on the crystal's structure and ground state.", "Nearly all the compounds of Fr from which the hull is built are copies of like elements' compounds, so a missing competing phase is likelier than usual.", "In our tests on five chlorides and bromides, the gap in r²SCAN with a U was up to 1.5 eV too narrow. We have tested no fluoride, whose gap may be several eV too narrow.", "r²SCAN+U can choose the wrong magnetic order, or give one to a crystal that really has none.", "A U can give moments to a compound with one d electron that really has none, as it does the metal SrVO₃, and VO₂, whose ions really pair."], "caution": "The crystal's structure or ground state is in some doubt; see the notes after the results.", "structure": {"cell": {"a": 6.591, "b": 15.721, "c": 7.071, "beta": 92.72}, "sites": [["Fr", "4e", 0, 0.0532, 0.25], ["Fr", "4e", 0, 0.7531, 0.25], ["V", "4e", 0, 0.3715, 0.25], ["O", "4e", 0, 0.2682, 0.25], ["O", "4e", 0, 0.5156, 0.25], ["H", "8f", 0.0427, 0.449, 0.8585], ["F", "8f", 0.1662, 0.39, 0.0334], ["F", "8f", 0.2346, 0.3927, 0.4134]], "relaxed_in": "r²SCAN+U (U = 1 eV on V)", "starting_structure": "a guess, made by putting other elements into another crystal's structure, with its cell estimated from like compounds, by learned potentials and a fit to DFT's volumes"}, "values": {"curie_temperature_K": null, "mean_field_temperature_K": null, "curie_weiss_temperature_K": 0.019, "model_keeps_the_order": false, "magnon_bandwidth_meV": null, "mean_spins_with_what_they_induce_μB": {"V": 1.0}, "chief_couplings": [{"pair": "V–V", "distance_Å": 5.37, "neighbours": 2, "J_meV": 0.02}, {"pair": "V–V", "distance_Å": 6.25, "neighbours": 2, "J_meV": 0.0}, {"pair": "V–V", "distance_Å": 6.59, "neighbours": 2, "J_meV": -0.02}, {"pair": "V–V", "distance_Å": 7.07, "neighbours": 2, "J_meV": 0.0}, {"pair": "V–V", "distance_Å": 8.52, "neighbours": 4, "J_meV": 0.0}]}, "ground_state": {"method": "r²SCAN+U", "program": "dft", "energy_above_hull_meV_per_atom": 0, "magnetic_order": "ferromagnetic", "kind_of_order_is_decided_in_this_method": false}, "notes_on_the_results": {"notes": ["They are fitted to E = −Σ J e·e over pairs of unit vectors, so a positive J favours parallel spins. There are 7 couplings, out to 8.5 Å, which take in those of longer bonds. Of the couplings, 2 are too small to tell from none, and taken as none. The fit misses the energies by 0.00 meV per spin, where those energies span 0.07 meV per spin.", "All of one atom's couplings add up to: V +0.01 meV.", "Cooled in UppASD, the model ends in a spiral with a period of about 14 Å, 0.03 meV per spin below this order. That gain is 92.0% of the cooled state's energy. In that state the V–V pairs at 6.59 Å that are parallel in this order have a mean cosine of −0.98, and the V–V pairs at 8.52 Å that are parallel in this order have a mean cosine of +0.09.", "In a classical Monte Carlo (UppASD) the cooled state orders at 0.10 K, against 0.24 K in mean field. Since that state isn't the collinear order that was calculated, neither of its temperatures is given as a value.", "The remaining notes are on the crystal's structure and ground state.", "The magnetic order is undecided, since the lowest states are too close to rank with confidence.", "The gap depends on the order: in r²SCAN+U and on the same k-points, another state, with opposed spins and no net moment, has a gap that is 0.07 eV wider."]}, "run_times": {"this_property": ["r²SCAN+U single point, 16 runs (spin-polarised): from 19 s (22 atoms, 36 k-points) to 98 s (44 atoms, 16 k-points) on 16 vCPUs, summing to 18 min.", "UppASD, classical Heisenberg Monte Carlo temperature scan with the model's ground state (2 spins and 12 couplings per cell, supercells of some thousands of spins): 41 s on 16 vCPUs (Intel Xeon).", "Together these used 5.0 vCPU-hours."]}}